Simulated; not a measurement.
{"subject": "A step of wet etching: the Ge–Ge bond of Ge(GeH₃)F₂–GeH₃, attacked in water by peracetic acid, as an oxidant, with 3 further water molecules", "context": "The cluster is a free molecule that stands for one site of germanium, with no lattice to hold it. The etchant is met in mixtures of HF, H₂O₂ and acetic acid. Clusters and etchants are crossed systematically, so this needn't be a workable etch, and one step's rate isn't a film's etch rate.", "cluster_smiles": "[F][Ge:1]([F])([GeH3])[GeH3:2]", "etchant_smiles": "[OH:3][O:4]C(C)=O", "numbered_atoms": "1 is the centre, 2 leaves it, and 3 or an atom like it attacks, and parts from 4. Protons on N, O, S and halogens are free to move, so the names are of the starting forms.", "total_charge": 0, "method": {"search": "A learned potential (OrbMol-v2), with a correction for the solvent that we fitted to DFT, searched at random for the complexes, intermediates and saddles, with protons passing directly or by way of the other molecules. It kept only paths on which the named etchant breaks the named bond, though a water may bind the centre too, and which leave the cluster's other bonds whole. So an attack by another of the molecules, on another bond or on a capping group may be faster. Most of that search ran on a quicker network that we taught to copy the potential, which then refined the lowest. All structures are closed shells, so no path by way of radicals, or of the solid's own electrons and holes, was searched.", "structures_and_vibrations": "B3LYP-D4 in PySCF, in a C-PCM continuum of water with SMD's radii (but at least 2 Å for metals), then converged the lowest candidates, followed each saddle downhill to both its ends by relaxations in short steps, and gave the vibrations, by differences of its forces. Its basis is def2-SVP on H to F, and def2-TZVP on heavier atoms without the main groups' f functions, with diffuse functions on N, chalcogens and halogens. Every structure, vibration and energy here is from DFT or beyond. ", "energies": "Final energies are single points by PySCF, in the def2-TZVPD basis with density fitting, in SMD's continuum of water at 25 °C, with SMD18's radii for Br and I and at least 2 Å for each metal. Elements past Kr have def2's scalar-relativistic core potentials, and there is no other relativity, no spin–orbit coupling and no counterpoise correction. The second continuum is C-PCM, with 1.2 times the van der Waals radii (1.32 Å for H, and at least 2.4 Å for metals) and no surface tensions. The values in a vacuum are on the same structures. There most ions with two or more negative charges don't bind their last electrons, which only the basis holds in. CCSD(T) is a composite estimate of its basis limit in a vacuum, with ωB97M-V's solvation energy added: Hartree–Fock in quadruple zeta, MP2's correlation extrapolated from triple and quadruple zeta (both by PySCF), and Psi4's DLPNO-CCSD(T) less its local MP2 in triple zeta, with its normal cut-offs, but for a tight one on pairs and looser ones on triples. The bases are jun-cc-pV(n+d)Z for H, B to F and Al to Cl, cc-pwCVnZ for the d block, and aug-cc-pwCVnZ less its highest diffuse shell for the heavier p block, with core potentials from Cu on. The d block's outer cores and the heavier p block's d shells are correlated, and other cores are frozen. On 14 small reactions of ours, the local approximation was 0.014 eV (0.6% of their mean size) from canonical CCSD(T) on average, and at most 0.04 eV (3%), and bound every complex a little too weakly.", "charges_and_bond_orders": "Charges, Wiberg's bond orders (both in intrinsic atomic orbitals) and frontier levels are ωB97M-V's in SMD. Atoms are numbered by their lines in that point's own structure, and angles are in degrees.", "free_energies": "A free energy adds to each method's energy the zero-point and thermal terms of a rigid rotor and harmonic oscillator, with Grimme's free-rotor entropy for soft modes, at 1 mol/L. Each state is the lowest arrangement that was found for it, with no symmetry number or entropy of conformers, so values are for one bond. Changes of conformer and of hydrogen bonds, the moves of protons away from an intermediate's centre or within the reactants' and products' complexes, and a metal's uptake of water are all taken to be fast.", "barriers_and_rates": "The barrier is the largest rise in free energy along the path, from the separate reactants, their complex, or any intermediate that is reached before that rise's top. B3LYP-D4, with estimated thermal terms, judges which minima off the path are so reached. But where such a minimum seemed deep enough to raise the barrier, and its way in lay within about 30 kJ/mol of that top, ωB97M-V at 25 °C settles it for all methods. Every method's barrier is along the path that is lowest by ωB97M-V, which needn't be its own lowest. Rates are Eyring's, with no tunnelling or recrossing. The continuum is that of pure water at 25 °C at every temperature, which is a rough stand-in for a hot or concentrated bath, and its own entropy is counted in the energy. Bringing molecules together costs a gas's entropy here, so a barrier from the separate reactants probably grows too fast with temperature, by roughly 15 kJ/mol in 100 K, and these rates give no reliable activation energy."}, "known_errors": "These calculations missed their check against measurements, in every method. On 31 measured rates of molecules in water, ωB97M-V's barriers are 13 kJ/mol (17%) off on average, which is over a hundredfold in rate. It orders 49 of 53 clearly different pairs of molecules' rates rightly, but its differences are about as far off as the measured ones are large. Against 19 etch rates of Si, Ge and their compounds, each taken as one site's barrier, it's 27 kJ/mol (30%) off, and orders only 16 of 21 clear pairs rightly, so it doesn't predict selectivities. Its 22 activation energies are 30 kJ/mol (51%) too low on average. No molecule tested an oxidation, fluoride's attack on Si, or any bond of Si or Ge but Si–O, and nothing tested HfO₂, ZrO₂, a low-k film or any III–V compound but AlN. For bonds of Ge, ωB97M-V rightly makes SiGe slower than Si in TMAH, but with a barrier 40 kJ/mol (46%) too high. That of Ge in H₂O₂ is 57 (83%) too high, which wrongly makes it slower than Si there, though it really etches far faster. In our oxidations by peroxides, ωB97M-V is on average 14 kJ/mol (about 12% of the barrier) above CCSD(T) at 100 highest saddles whose O–O is over 1.7 Å, by up to 49, but on average level with it at 292 shorter ones. So a barrier with a long O–O is probably too high, and its choice between two mechanisms with unlike O–O lengths is unreliable. The products' complex is the lowest oxidised form that was found, which may lie further steps beyond the last saddle. In our own tests, three new searches in place of the one, with an earlier and less thorough way of following them up, moved 102 barriers by 4 kJ/mol (6%) on average, 13 of them by over 10, and by at most 26. Converging and vibrating the structures again in a triple-zeta basis on every atom moved 21 smaller cases' barriers by 1.2 kJ/mol (1.4%) on average, and by at most 4. The forces leave out the grid's response. Adding it, on a finer grid, moved 34 structures' free energies by 0.3 kJ/mol on average (0.4% of a typical barrier), and by at most 3.", "separate_reactants": {"about": "The zero of every level is the cluster alone at 1 mol/L, and the etchant together with its waters at 1 mol/L, each in the continuum.", "cluster": {"centre": "Ge2", "centre's_charge": 1.03, "centre's_neighbours": [{"atoms": "Ge2–Ge5", "group": "GeH₃, which leaves", "length_ang": 2.455, "bond_order": 0.93, "charge": 0.29}, {"atoms": "Ge2–F1", "group": "F", "length_ang": 1.807, "bond_order": 0.6, "charge": -0.6, "hydrogen_bonds_accepted": 0, "angle_from_the_leaving_atom": 106}, {"atoms": "Ge2–F3", "group": "F", "length_ang": 1.807, "bond_order": 0.6, "charge": -0.6, "hydrogen_bonds_accepted": 0, "angle_from_the_leaving_atom": 107}, {"atoms": "Ge2–Ge4", "group": "GeH₃", "length_ang": 2.455, "bond_order": 0.93, "charge": 0.29, "angle_from_the_leaving_atom": 129}], "highest_filled_eV": -9.364, "lowest_empty_eV": 0.844}, "etchant_with_its_waters": {"molecules": "C₂H₄O₃ + 3 H₂O", "highest_filled_eV": -11.032}}, "mechanism": "oxidation in several steps", "lowest_path_found": [{"point": "the reactants' complex", "molecules": "Ge₃H₆F₂ + C₂H₄O₃ + 3 H₂O", "free_energy_at_25_C_kJ_per_mol": {"ωB97M-V": 20.8, "PBE0-D3(BJ)": 25.0, "r²SCAN-D4": 21.2, "LC-ωPBE-D3(BJ)": 24.1, "ωB97M-V in C-PCM": 21.1}, "energy_without_thermal_terms_by_ωB97M-V_kJ_per_mol": -38.0, "centre": "Ge2", "centre's_charge": 0.99, "centre's_neighbours": [{"atoms": "Ge2–Ge5", "group": "GeH₃, which leaves", "length_ang": 2.452, "bond_order": 0.93, "charge": 0.3}, {"atoms": "Ge2–F1", "group": "F", "length_ang": 1.821, "bond_order": 0.57, "charge": -0.58, "hydrogen_bonds_accepted": 1, "angle_from_the_leaving_atom": 107}, {"atoms": "Ge2–F3", "group": "F", "length_ang": 1.82, "bond_order": 0.58, "charge": -0.61, "hydrogen_bonds_accepted": 0, "angle_from_the_leaving_atom": 105}, {"atoms": "Ge2–Ge4", "group": "GeH₃", "length_ang": 2.455, "bond_order": 0.93, "charge": 0.29, "angle_from_the_leaving_atom": 132}]}, {"point": "saddle 1", "what": "Between the two ends of its descents, Ge2–O6 forms and H24 moves from O6 to O11.", "unstable_mode_per_cm": "367i", "that_mode_mostly_changes": ["O6–H24", "O11–H24"], "free_energy_at_25_C_kJ_per_mol": {"ωB97M-V": 37.3, "PBE0-D3(BJ)": 37.1, "r²SCAN-D4": 28.1, "LC-ωPBE-D3(BJ)": 37.2, "ωB97M-V in C-PCM": 44.9}, "energy_without_thermal_terms_by_ωB97M-V_kJ_per_mol": -13.7, "note": "By ωB97M-V, with the thermal terms, it lies under a neighbouring minimum, and so is no barrier from that side.", "centre": "Ge2", "centre's_charge": 0.98, "centre's_neighbours": [{"atoms": "Ge2–Ge5", "group": "GeH₃, which leaves", "length_ang": 2.451, "bond_order": 0.93, "charge": 0.28}, {"atoms": "Ge2–F1", "group": "F", "length_ang": 1.83, "bond_order": 0.56, "charge": -0.57, "hydrogen_bonds_accepted": 1, "angle_from_the_leaving_atom": 112}, {"atoms": "Ge2–F3", "group": "F", "length_ang": 1.875, "bond_order": 0.49, "charge": -0.65, "hydrogen_bonds_accepted": 0, "angle_from_the_leaving_atom": 96}, {"atoms": "Ge2–Ge4", "group": "GeH₃", "length_ang": 2.449, "bond_order": 0.93, "charge": 0.29, "angle_from_the_leaving_atom": 135}, {"atoms": "Ge2–O6", "group": "O(O)", "length_ang": 2.268, "bond_order": 0.27, "charge": -0.45, "hydrogen_bonds_accepted": 1, "angle_from_the_leaving_atom": 84}], "other_changing_bonds": [{"atoms": "O6–H24", "length_ang": 1.264, "bond_order": 0.37}, {"atoms": "O11–H24", "length_ang": 1.158, "bond_order": 0.47}]}, {"point": "intermediate 1", "what": "an adduct", "molecules": "Ge₃C₂H₉O₃F₂⁻ + H₃O⁺ + 2 H₂O", "free_energy_at_25_C_kJ_per_mol": {"ωB97M-V": 43.8, "PBE0-D3(BJ)": 43.5, "r²SCAN-D4": 33.7, "LC-ωPBE-D3(BJ)": 44.1, "ωB97M-V in C-PCM": 53.5}, "energy_without_thermal_terms_by_ωB97M-V_kJ_per_mol": -14.0, "centre": "Ge2", "centre's_charge": 0.99, "centre's_neighbours": [{"atoms": "Ge2–Ge5", "group": "GeH₃, which leaves", "length_ang": 2.45, "bond_order": 0.92, "charge": 0.27}, {"atoms": "Ge2–F1", "group": "F", "length_ang": 1.838, "bond_order": 0.55, "charge": -0.58, "hydrogen_bonds_accepted": 1, "angle_from_the_leaving_atom": 113}, {"atoms": "Ge2–F3", "group": "F", "length_ang": 1.9, "bond_order": 0.46, "charge": -0.67, "hydrogen_bonds_accepted": 0, "angle_from_the_leaving_atom": 94}, {"atoms": "Ge2–Ge4", "group": "GeH₃", "length_ang": 2.448, "bond_order": 0.93, "charge": 0.28, "angle_from_the_leaving_atom": 136}, {"atoms": "Ge2–O6", "group": "O(O)", "length_ang": 2.141, "bond_order": 0.35, "charge": -0.48, "hydrogen_bonds_accepted": 1, "angle_from_the_leaving_atom": 86}]}, {"point": "saddle 2", "what": "Between the two ends of its descents, Ge5–O6 forms, Ge2–Ge5 breaks and O6–O7 breaks.", "unstable_mode_per_cm": "479i", "that_mode_mostly_changes": ["O6–O7", "Ge5–O6"], "free_energy_at_25_C_kJ_per_mol": {"ωB97M-V": 112.6, "PBE0-D3(BJ)": 96.1, "r²SCAN-D4": 57.0, "LC-ωPBE-D3(BJ)": 131.9, "ωB97M-V in C-PCM": 122.4}, "energy_without_thermal_terms_by_ωB97M-V_kJ_per_mol": 55.6, "centre": "Ge2", "centre's_charge": 1.07, "centre's_neighbours": [{"atoms": "Ge2–Ge5", "group": "GeH₃, which leaves", "length_ang": 2.57, "bond_order": 0.69, "charge": 0.28}, {"atoms": "Ge2–F1", "group": "F", "length_ang": 1.891, "bond_order": 0.47, "charge": -0.61, "hydrogen_bonds_accepted": 1, "angle_from_the_leaving_atom": 90}, {"atoms": "Ge2–F3", "group": "F", "length_ang": 1.83, "bond_order": 0.55, "charge": -0.61, "hydrogen_bonds_accepted": 0, "angle_from_the_leaving_atom": 141}, {"atoms": "Ge2–Ge4", "group": "GeH₃", "length_ang": 2.446, "bond_order": 0.92, "charge": 0.29, "angle_from_the_leaving_atom": 115}, {"atoms": "Ge2–O6", "group": "O(O)", "length_ang": 1.922, "bond_order": 0.57, "charge": -0.5, "hydrogen_bonds_accepted": 1, "angle_from_the_leaving_atom": 67}], "other_changing_bonds": [{"atoms": "Ge5–O6", "length_ang": 2.544, "bond_order": 0.19}, {"atoms": "O6–O7", "length_ang": 1.666, "bond_order": 0.7}]}, {"point": "the products' complex", "molecules": "Ge₃H₆OF₂ + C₂H₄O₂ + 3 H₂O", "free_energy_at_25_C_kJ_per_mol": {"ωB97M-V": -358.8, "PBE0-D3(BJ)": -343.2, "r²SCAN-D4": -347.5, "LC-ωPBE-D3(BJ)": -358.8, "ωB97M-V in C-PCM": -343.1}, "energy_without_thermal_terms_by_ωB97M-V_kJ_per_mol": -425.5, "centre": "Ge2", "centre's_charge": 1.42, "centre's_neighbours": [{"atoms": "Ge2–Ge5", "group": "GeH₃(O), which leaves", "length_ang": 3.282, "bond_order": 0, "charge": 0.82}, {"atoms": "Ge2–F1", "group": "F", "length_ang": 1.787, "bond_order": 0.61, "charge": -0.59, "hydrogen_bonds_accepted": 0}, {"atoms": "Ge2–F3", "group": "F", "length_ang": 1.794, "bond_order": 0.59, "charge": -0.56, "hydrogen_bonds_accepted": 1}, {"atoms": "Ge2–Ge4", "group": "GeH₃", "length_ang": 2.452, "bond_order": 0.89, "charge": 0.34}, {"atoms": "Ge2–O6", "group": "O(Ge)", "length_ang": 1.765, "bond_order": 0.82, "charge": -0.9, "hydrogen_bonds_accepted": 1}]}], "barrier": {"at_25_C_kJ_per_mol": {"ωB97M-V": 112.6, "PBE0-D3(BJ)": 96.1, "r²SCAN-D4": 57.0, "LC-ωPBE-D3(BJ)": 131.9, "ωB97M-V in C-PCM": 122.4}, "range_over_the_methods_kJ_per_mol": 74.9, "that_range_as_percent_of_ωB97M-V's_barrier": 67, "by_ωB97M-V_it_runs": "from the separate reactants to saddle 2", "its_parts_by_ωB97M-V_kJ_per_mol": {"energy_in_a_vacuum": 61.0, "the_continuum": -5.4, "zero_point_energy": 2.1, "thermal_enthalpy": -0.1, "minus_T_times_entropy": 54.9}, "the_same_rise_by_the_structures'_B3LYP-D4_kJ_per_mol": 89.9}, "rates": [{"celsius": 25, "barrier_by_ωB97M-V_kJ_per_mol": 112.6, "log10_of_the_rate_per_second_with_1_mol_per_L_of_etchant": {"ωB97M-V": -6.9, "PBE0-D3(BJ)": -4.0, "r²SCAN-D4": 2.8, "LC-ωPBE-D3(BJ)": -10.3, "ωB97M-V in C-PCM": -8.6}, "log10_of_the_dilute_rate_constant_from_the_separate_reactants_by_ωB97M-V_L_per_mol_s": -6.9}, {"celsius": 80, "barrier_by_ωB97M-V_kJ_per_mol": 123.2, "log10_of_the_rate_per_second_with_1_mol_per_L_of_etchant": {"ωB97M-V": -5.4, "PBE0-D3(BJ)": -2.9, "r²SCAN-D4": 2.9, "LC-ωPBE-D3(BJ)": -8.2, "ωB97M-V in C-PCM": -6.8}}], "another_path": {"mechanism": "oxidation in one step", "points": ["the reactants' complex", {"point": "saddle 3", "what": "Between the two ends of its descents, Ge2–O6 forms, Ge5–O6 forms, Ge2–Ge5 breaks, O6–O7 breaks and H24 moves from O6 to O11.", "unstable_mode_per_cm": "475i", "that_mode_mostly_changes": ["O6–O7", "Ge5–O6"], "free_energy_at_25_C_kJ_per_mol": {"ωB97M-V": 113.2, "PBE0-D3(BJ)": 97.0, "r²SCAN-D4": 58.3, "LC-ωPBE-D3(BJ)": 132.6, "ωB97M-V in C-PCM": 123.5}, "energy_without_thermal_terms_by_ωB97M-V_kJ_per_mol": 55.5, "centre": "Ge2", "centre's_charge": 1.07, "centre's_neighbours": [{"atoms": "Ge2–Ge5", "group": "GeH₃, which leaves", "length_ang": 2.57, "bond_order": 0.69, "charge": 0.27}, {"atoms": "Ge2–F1", "group": "F", "length_ang": 1.889, "bond_order": 0.47, "charge": -0.61, "hydrogen_bonds_accepted": 1, "angle_from_the_leaving_atom": 90}, {"atoms": "Ge2–F3", "group": "F", "length_ang": 1.832, "bond_order": 0.55, "charge": -0.62, "hydrogen_bonds_accepted": 0, "angle_from_the_leaving_atom": 142}, {"atoms": "Ge2–Ge4", "group": "GeH₃", "length_ang": 2.447, "bond_order": 0.92, "charge": 0.28, "angle_from_the_leaving_atom": 114}, {"atoms": "Ge2–O6", "group": "O(O)", "length_ang": 1.92, "bond_order": 0.57, "charge": -0.5, "hydrogen_bonds_accepted": 1, "angle_from_the_leaving_atom": 68}], "other_changing_bonds": [{"atoms": "Ge5–O6", "length_ang": 2.558, "bond_order": 0.18}, {"atoms": "O6–O7", "length_ang": 1.661, "bond_order": 0.7}]}, "the products' complex"], "barrier_at_25_C_kJ_per_mol": {"ωB97M-V": 113.2, "PBE0-D3(BJ)": 97.0, "r²SCAN-D4": 58.3, "LC-ωPBE-D3(BJ)": 132.6, "ωB97M-V in C-PCM": 123.5}}, "other_minima": [{"point": "intermediate 2", "what": "an adduct", "molecules": "Ge₃H₈OF₂ + C₂H₄O₃ + 2 H₂O", "free_energy_at_25_C_kJ_per_mol": {"ωB97M-V": 18.0, "PBE0-D3(BJ)": 23.9, "r²SCAN-D4": 20.4, "LC-ωPBE-D3(BJ)": 20.0, "ωB97M-V in C-PCM": 21.9}, "energy_without_thermal_terms_by_ωB97M-V_kJ_per_mol": -41.8, "centre": "Ge2", "centre's_charge": 0.97, "centre's_neighbours": [{"atoms": "Ge2–Ge5", "group": "GeH₃, which leaves", "length_ang": 2.449, "bond_order": 0.93, "charge": 0.3}, {"atoms": "Ge2–F1", "group": "F", "length_ang": 1.886, "bond_order": 0.48, "charge": -0.6, "hydrogen_bonds_accepted": 1, "angle_from_the_leaving_atom": 98}, {"atoms": "Ge2–F3", "group": "F", "length_ang": 1.808, "bond_order": 0.6, "charge": -0.6, "hydrogen_bonds_accepted": 0, "angle_from_the_leaving_atom": 109}, {"atoms": "Ge2–Ge4", "group": "GeH₃", "length_ang": 2.448, "bond_order": 0.93, "charge": 0.29, "angle_from_the_leaving_atom": 139}, {"atoms": "Ge2–O12", "group": "OH₂", "length_ang": 2.479, "bond_order": 0.18, "charge": -0.76, "hydrogen_bonds_accepted": 0, "angle_from_the_leaving_atom": 87}]}], "net_reaction": {"about": "That bond's reaction with the neutral reagent, between separate molecules in the continuum with no explicit water, each at 1 mol/L but for water, which is pure. The path's own products may differ from these, as by taking up water. Against eight measured equilibria, ωB97M-V's net reactions are 28 kJ/mol (109%) too favourable for the four in which HF replaces a borate's OH, and 6 (47%) off on average for the rest.", "smiles": "CC(=O)OO + [F][Ge]([F])([GeH3])[GeH3] >> CC(=O)O + [F][Ge]([F])([GeH3])[O][GeH3]", "free_energy_at_25_C_kJ_per_mol": {"ωB97M-V": -379.0, "PBE0-D3(BJ)": -360.0, "r²SCAN-D4": -363.2, "LC-ωPBE-D3(BJ)": -379.4, "CCSD(T)": -383.7, "ωB97M-V in C-PCM": -372.8}, "energy_without_thermal_terms_by_ωB97M-V_kJ_per_mol": -385.6}, "other_saddles_or_held_points": {"about": "These are the structures' own B3LYP-D4 energies, with no thermal terms, above the reactants' complex. None is on the paths above.", "list": [{"between": ["the reactants' complex", "intermediate 2"], "is_a_saddle": false, "energy_kJ_per_mol": 9.3, "changing_bonds_ang": ["Ge–O 3.46"]}]}, "starts_in_the_search": 6982, "series": ["Ge–GeH₃, with F or GeH₃ on the centre, in which what changes is the number of GeH₃ groups on the centre", "Ge(GeH₃)–GeH₃, with H or F on the centre, in which what changes is the number of F groups on the centre", "Ge(GeH₃)–GeH₃, with OH or F on the centre, in which what changes is the number of F groups on the centre", "MF₂ with two M′H₃ groups, one of which leaves, in which what changes is the elements M and M′", "Ge(GeH₃)F₂–GeH₃ with each etchant"], "structures_ang": {"the separate cluster": ["F -1.348 -1.627 0.920", "Ge -0.635 -0.184 0.097", "F -2.189 0.603 -0.383", "Ge 0.339 1.225 1.854", "Ge 0.407 -1.009 -1.967", "H 1.522 0.460 2.466", "H 0.814 2.527 1.192", "H -0.747 1.502 2.905", "H 0.814 0.211 -2.806", "H 1.641 -1.832 -1.566", "H -0.620 -1.877 -2.711"], "the reactants' complex": ["F 0.411 1.734 -1.884", "Ge -1.265 1.897 -1.189", "F -1.672 3.411 -2.114", "Ge -1.010 2.673 1.126", "Ge -2.637 0.133 -2.198", "O -0.251 -0.429 -0.115", "O -0.699 -1.045 1.088", "C 0.163 -0.860 2.116", "C -0.417 -1.398 3.387", "O 1.236 -0.307 1.998", "O 0.733 -2.363 -1.501", "O 2.525 0.868 -0.244", "O 3.223 -1.335 -1.711", "H -1.802 3.984 1.257", "H -1.569 1.606 2.075", "H 0.485 2.911 1.378", "H -3.649 0.782 -3.158", "H -1.697 -0.815 -2.957", "H -3.361 -0.605 -1.063", "H 1.837 1.237 -0.830", "H 0.384 -1.863 3.977", "H -1.228 -2.112 3.198", "H -0.818 -0.543 3.955", "H 0.109 -1.214 -0.664", "H 0.326 -2.382 -2.381", "H 2.013 0.463 0.488", "H 3.057 -0.529 -1.155", "H 1.671 -2.065 -1.644", "H 3.903 -1.837 -1.237"], "saddle 1": ["F 1.646 1.607 -0.398", "Ge -0.141 1.858 -0.701", "F 0.256 3.472 -1.570", "Ge -1.228 2.854 1.254", "Ge -0.905 0.663 -2.700", "O -0.321 -0.165 0.308", "O 0.148 -0.072 1.659", "C -0.671 -0.672 2.552", "C -0.185 -0.420 3.948", "O -1.664 -1.294 2.239", "O 1.021 -1.940 -0.644", "O -0.353 -3.153 -2.558", "O 2.936 -0.444 -1.660", "H -1.942 4.134 0.784", "H -2.243 1.873 1.858", "H -0.150 3.212 2.291", "H -1.625 1.678 -3.604", "H 0.324 0.091 -3.426", "H -1.867 -0.472 -2.314", "H -1.111 -2.592 -2.795", "H -0.388 -1.304 4.567", "H -0.760 0.430 4.353", "H 0.882 -0.165 3.971", "H 0.367 -1.101 -0.190", "H 0.502 -2.402 -1.368", "H -0.746 -3.991 -2.265", "H 2.604 0.377 -1.237", "H 1.798 -1.470 -1.076", "H 3.814 -0.593 -1.278"], "intermediate 1": ["F 1.655 1.572 -0.381", "Ge -0.151 1.789 -0.645", "F 0.257 3.400 -1.566", "Ge -1.185 2.916 1.266", "Ge -0.958 0.646 -2.657", "O -0.333 -0.118 0.310", "O 0.122 -0.034 1.670", "C -0.702 -0.644 2.546", "C -0.223 -0.423 3.952", "O -1.696 -1.259 2.220", "O 1.040 -1.957 -0.682", "O -0.271 -3.150 -2.586", "O 2.909 -0.470 -1.650", "H -1.924 4.162 0.745", "H -2.177 1.983 1.979", "H -0.081 3.352 2.247", "H -1.731 1.667 -3.511", "H 0.258 0.127 -3.445", "H -1.882 -0.530 -2.298", "H -1.023 -2.594 -2.851", "H -0.367 -1.346 4.530", "H -0.849 0.367 4.397", "H 0.826 -0.105 3.984", "H 0.431 -1.203 -0.260", "H 0.519 -2.421 -1.420", "H -0.668 -3.988 -2.296", "H 2.589 0.355 -1.221", "H 1.826 -1.460 -1.102", "H 3.789 -0.632 -1.275"], "saddle 2": ["F 1.254 0.946 2.941", "Ge 0.212 1.332 1.412", "F 1.798 1.735 0.593", "Ge -0.842 3.520 1.705", "Ge -1.299 -0.679 1.937", "O -0.310 0.362 -0.163", "O -0.059 0.941 -1.705", "C -0.600 0.159 -2.608", "C -0.468 0.722 -4.004", "O -1.165 -0.909 -2.375", "O 1.613 -1.438 -0.269", "O 0.012 -3.170 -1.233", "O 2.387 -1.465 2.181", "H -1.469 3.926 0.361", "H -1.926 3.398 2.786", "H 0.236 4.531 2.129", "H -1.272 -0.682 3.486", "H -0.849 -2.060 1.438", "H -2.736 -0.379 1.470", "H 2.037 -0.633 2.570", "H -0.047 -0.058 -4.656", "H -1.479 0.964 -4.368", "H 0.157 1.622 -4.037", "H 0.918 -0.701 -0.268", "H 1.914 -1.530 0.712", "H 1.071 -2.258 -0.570", "H -0.531 -2.451 -1.629", "H 1.997 -2.177 2.712", "H -0.552 -3.565 -0.549"], "the products' complex": ["F 3.751 1.001 0.408", "Ge 2.226 0.184 -0.038", "F 2.104 0.838 -1.705", "Ge 2.391 -2.261 0.060", "Ge 0.185 0.918 2.426", "O 0.989 1.136 0.783", "O -0.818 -1.577 -1.024", "C -1.676 -1.277 -0.069", "C -1.904 -2.396 0.905", "O -2.245 -0.189 0.010", "O 0.107 3.440 -0.443", "O -0.377 0.224 -2.851", "O -1.978 2.055 -1.635", "H 2.070 -2.750 -1.352", "H 1.378 -2.704 1.114", "H 3.842 -2.530 0.473", "H -0.110 -0.577 2.585", "H -1.069 1.787 2.313", "H 1.188 1.439 3.464", "H -2.122 1.313 -1.008", "H -2.531 -2.061 1.739", "H -0.938 -2.768 1.277", "H -2.398 -3.229 0.379", "H 0.484 2.657 0.022", "H -0.150 4.051 0.264", "H 0.532 0.504 -2.637", "H -0.946 0.980 -2.555", "H -1.297 2.619 -1.199", "H -0.687 -0.831 -1.708"], "saddle 3": ["F 1.410 0.744 2.883", "Ge 0.223 1.224 1.493", "F 1.712 1.794 0.592", "Ge -0.892 3.324 2.075", "Ge -1.179 -0.873 1.987", "O -0.367 0.347 -0.110", "O -0.236 1.042 -1.613", "C -0.811 0.307 -2.535", "C -0.757 0.957 -3.899", "O -1.339 -0.787 -2.344", "O 1.571 -1.403 -0.490", "O -0.084 -3.108 -1.412", "O 2.502 -1.595 1.894", "H -1.569 3.871 0.808", "H -1.942 3.031 3.158", "H 0.163 4.313 2.597", "H -1.076 -0.948 3.530", "H -0.694 -2.206 1.398", "H -2.650 -0.622 1.606", "H 2.208 -0.775 2.351", "H -0.196 0.291 -4.572", "H -1.786 1.041 -4.281", "H -0.284 1.946 -3.875", "H 0.869 -0.681 -0.388", "H 1.963 -1.544 0.454", "H 1.018 -2.215 -0.788", "H -0.655 -2.374 -1.735", "H 3.471 -1.570 1.916", "H -0.594 -3.529 -0.701"], "intermediate 2": ["F -2.848 -0.379 1.013", "Ge -1.248 -1.368 0.867", "F -2.097 -2.889 1.350", "Ge -1.060 -1.295 -1.572", "Ge -0.107 -0.446 2.828", "O -0.391 3.002 0.473", "O 0.216 2.824 -0.810", "C 0.999 1.727 -0.881", "C 1.669 1.634 -2.216", "O 1.123 0.939 0.036", "O 2.654 -1.372 -0.111", "O 0.627 -2.982 0.709", "O -2.821 2.137 0.075", "H 0.360 -1.661 -2.021", "H -2.079 -2.310 -2.122", "H -1.425 0.125 -2.032", "H 1.413 -0.574 2.679", "H -0.528 1.023 2.986", "H -0.591 -1.266 4.039", "H -1.334 2.663 0.306", "H 1.343 2.427 -2.899", "H 2.757 1.701 -2.057", "H 1.447 0.645 -2.644", "H 3.370 -1.276 0.535", "H 2.173 -0.513 -0.085", "H 1.428 -2.454 0.452", "H 0.833 -3.356 1.580", "H -2.869 1.207 0.395", "H -3.013 2.087 -0.874"]}, "run_times": ["search by a learned potential (OrbMol-v2) plus a model of solvation (29 atoms): 725 s on 32 vCPUs (AMD EPYC).", "convergence of saddles, with the descents to their ends, by B3LYP-D4 in C-PCM water, in PySCF, 4 runs (29 atoms): 837 to 3,548 s each on 16 vCPUs (AMD EPYC, Intel Xeon).", "relaxation of the lowest candidates by B3LYP-D4 in C-PCM water, in PySCF, 5 runs (29 atoms): 191 to 1,413 s each on 16 vCPUs (AMD EPYC, Intel Xeon).", "vibrations by B3LYP-D4 in C-PCM water, in PySCF, 7 runs (29 atoms): 830 to 1,352 s each on 32 vCPUs (AMD EPYC, Intel Xeon).", "search by a learned potential (OrbMol-v2) plus a model of solvation, 3 runs (11 to 18 atoms): 63 to 634 s each on 16 vCPUs (AMD EPYC).", "relaxation of the lowest candidates by B3LYP-D4 in C-PCM water, in PySCF, 5 runs (8 to 18 atoms): 30 to 394 s each on 4 vCPUs (AMD EPYC).", "vibrations by B3LYP-D4 in C-PCM water, in PySCF, 3 runs (11 to 18 atoms): 109 to 214 s each on 16 vCPUs (AMD EPYC).", "search by a learned potential (OrbMol-v2) plus a model of solvation, 2 runs (8 to 9 atoms): 22 to 279 s each on 4 vCPUs (AMD EPYC).", "vibrations by B3LYP-D4 in C-PCM water, in PySCF, 2 runs (8 to 9 atoms): 50 to 58 s each on 4 vCPUs (AMD EPYC).", "def2-TZVPD single points in PySCF, in four functionals in SMD water, and in ωB97M-V also in C-PCM and a vacuum, 7 runs (29 atoms): 987 to 1,113 s each on 8 vCPUs (AMD EPYC, Intel Xeon).", "def2-TZVPD single points in PySCF, in four functionals in SMD water, and in ωB97M-V also in C-PCM and a vacuum, 5 runs (8 to 18 atoms): 44 to 325 s each on 4 vCPUs (AMD EPYC)."]}